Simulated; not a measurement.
{"formula": "Cu5Au2Ga", "space_group": "I4/mmm", "property": "optical response and colour of a metal", "method": {"name": "r²SCAN", "program": "dft", "known_error": "In our tests on 21 metals, its reflectance near 633 nm missed the measured one by 4 percentage points in the median, but by 19 to 28 in copper, TiN and AuAl₂, and in an earlier test by 38 in VN."}, "notes": ["The spectrum is that of independent particles, without local fields or spin–orbit coupling. The free electrons' damping isn't calculated, but taken as 0.1 eV. The transitions between bands are smeared by 0.1 eV, and their lifetimes, which would smooth peaks and dips, are left out.", "A reflectance is a flat surface's at normal incidence, and the colour is that of its mirror reflection in daylight. They and ε are means over polarisations. The film is free-standing and has that mean ε, and the sunlight is AM1.5G. The sphere is far smaller than the wavelength, and a value for a range is a mean over photon energy.", "r²SCAN puts the filled d bands of Cu and Au too high, so any transitions from them begin too low, in a true metal by some tenths of an eV.", "The lowest plasmon is taken as the first energy at which ε₁ rises through zero with an ε₂ under 2, or under 5 if that zero is sharp. The strongest peak of energy loss can lie far higher. Over 8 eV ε₁ often grazes zero, so the plasmon can be many eV wide, and another zero could have counted. Its energy hasn't been tested against measurement."], "values": {"unscreened_plasma_energy_of_free_electrons_eV": 7.93, "least_unscreened_plasma_energy_over_polarisations_eV": 7.81, "polarisation_of_plasmon_and_onset": "none, as they are those of the mean ε", "lowest_plasmon_eV": 12.85, "interband_onset_eV": null, "reflectance_percent": {"450 nm": 51, "550 nm": 68, "633 nm": 83, "650 nm": 85}, "permittivity_at_633_nm": {"ε1": -14, "ε2": 5.8}, "interband_ε2": {"0.5 eV": 92, "0.75 eV": 32, "1 eV": 16, "1.25 eV": 14, "1.5 eV": 11, "2 eV": 5.0, "3 eV": 7.5, "5 eV": 5.6}, "plasmonic_quality_−ε1/ε2_at_633_nm": 2.4, "colour_CIELAB": {"L*": 86, "a*": 5, "b*": 17, "C*": 17}, "sunlight_absorbed_by_an_opaque_piece_percent": 21, "daylight_through_a_10_nm_film_percent": 45, "width_of_hyperbolic_range_eV": 0.0, "absorption_of_a_small_sphere_in_water_um2_per_um3": {"400 to 700 nm": 28, "700 to 1350 nm": 1.7}, "mean_interband_ε2_from_800_to_2500_nm": 27}, "structure": {"cell": {"a": 4.241, "c": 11.877}, "sites": [["Cu", "2a", 0, 0, 0], ["Cu", "8g", 0, 0.5, 0.1121], ["Au", "4e", 0, 0, 0.2479], ["Ga", "2b", 0, 0, 0.5]], "relaxed_in": "r²SCAN", "starting_structure": "a calculated one from the Alexandria database"}, "ground_state": {"method": "r²SCAN", "program": "dft", "energy_above_hull_meV_per_atom": 23, "magnetic_order": "none"}, "notes_on_the_results": {"notes": ["The free electrons' plasma energy is 7.93 eV (8.0 across c and 7.8 along c). With the transitions between bands, the lowest plasmon lies at 12.85 eV, where the mean ε₁ rises through zero and ε₂, with the free electrons' part, is 1.7.", "Up to 8 eV, the mean ε₂ of the transitions between bands has a local peak of 8.4 at 3.4 eV. It is already over 1 at 0.3 eV, the lowest energy that is looked at, so no onset is given. A clear window, in which it stays under 1 just above the plasmon, is looked for only where the plasmon lies under 5 eV.", "The absorption of a small sphere of it in water has no strong, clear peak between 0.5 and 5 eV, but rises to 76 μm² per μm³ by 5 eV. The sphere's plasmon needs ε₁ near −3.5 and a small ε₂."]}, "run_times": {"this_property": ["r²SCAN single point with independent-particle optics (8 atoms, 576 k-points, 110 bands, k·p interpolation between the k-points): 72 s on 4 vCPUs (AMD EPYC)."]}}